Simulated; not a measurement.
{"formula": "CsSrBr3", "space_group": "Pnma", "property": "effective masses", "method": {"name": "r²SCAN+rVV10 without spin–orbit coupling or phonons, as the bare bands' conductivity masses, averaged over each edge's carriers at 300 K", "program": "The DFT code and BoltzTraP2 26.3.1", "known_error": "We have no test on bands as narrow as its holes', whose masses depend strongly on the functional, and whose real carriers often hop as small polarons, while in our tests the electrons' masses of 12 semiconductors were 8% off HSE06's."}, "notes": ["A carrier's mass is the harmonic mean over directions.", "The distance to the next band is the least at one k-point, among the states within 0.1 eV of the edge.", "Spin–orbit coupling splits a degenerate valence top, and can make the holes' density-of-states mass lighter.", "Coordinates of k are in the reciprocal axes of the conventional cell.", "The remaining notes are on the crystal's structure and ground state.", "The gap of a halide in r²SCAN+rVV10 is typically 25 to 35% too narrow, by our tests."], "caution": "Some of these results are doubtful; see the notes after them.", "values": {"electron_mass_mₑ": 0.36, "electron_density_of_states_mass_mₑ": 0.36, "effective_density_of_conduction_states_at_300_K_per_cm3": 5.3e+18, "conduction_bottom_at": "Γ", "distance_to_the_next_conduction_band_eV": 0.59, "hole_mass_mₑ": 6.4, "hole_masses_by_direction_mₑ": {"along b": 4.8, "along c": 7.1, "along a": 8.6}, "hole_density_of_states_mass_mₑ": 11, "effective_density_of_valence_states_at_300_K_per_cm3": 9.4e+20, "valence_top_at": "zone-boundary point k = (0.5, 0, 0.5)", "distance_to_the_next_valence_band_eV": 0.0}, "structure": {"cell": {"a": 8.429, "b": 11.752, "c": 8.038}, "sites": [["Cs", "4c", 0.0648, 0.25, 0.48], ["Sr", "4a", 0, 0, 0], ["Br", "4c", 0.4888, 0.25, 0.5743], ["Br", "8d", 0.1987, 0.5384, 0.6941]], "relaxed_in": "r²SCAN+rVV10", "starting_structure": "a calculated one from the Materials Project"}, "ground_state": {"method": "r²SCAN+rVV10", "program": "dft", "energy_above_hull_meV_per_atom": 19, "magnetic_order": "none"}, "notes_on_the_results": {"notes": ["Two bands meet at the valence top, to within 5 meV.", "With spin–orbit coupling the valence top is at Γ, so the holes' masses may differ from these."]}, "run_times": {"this_property": ["r²SCAN+rVV10 single point with band energies, 6 runs (20 atoms, 18 k-points): from 14 s (bands at 20 k-points) to 2.2 min (bands at 320 k-points) on 16 vCPUs, summing to 5.2 min.", "r²SCAN+rVV10 single point with band energies (20 atoms, 18 k-points, bands at 1 k-point): 28 s on 4 vCPUs (Intel Xeon).", "BoltzTraP2, band interpolation and Boltzmann transport (20 atoms, 19 bands, 432 irreducible k-points): 11 s on 4 vCPUs (Intel Xeon).", "Together these used 86 vCPU-minutes."]}}